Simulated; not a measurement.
{"formula": "YPt2Ge2", "space_group": "P4/nmm", "property": "Raman spectrum", "method": {"name": "harmonic modes at Γ, from force constants by perturbation theory in r²SCAN", "program": "The DFT code, with our own scripts for the modes and their symmetries", "known_error": "In our tests on 8 metals, half of 23 measured Raman lines were met within 2.1%, but three were 13 to 15% off."}, "notes": ["Only a few kinds of bond are examined in naming a mode's motion, so it may also stretch others.", "The lines' areas aren't calculated.", "The k-points can move a metal's low modes far: in our tests a denser mesh raised one by half in one metal, and made a large imaginary one real in another.", "Wavevectors q are in the reciprocal axes of the conventional cell.", "The values leave out spin–orbit coupling."], "caution": "Some of these results are doubtful; see the notes after them.", "values": {"lines_allowed_by_symmetry": 10, "strongest_line_cm-1": null, "strongest_line_percent_of_area": null, "strongest_line_efficiency_1e-9_per_cm_per_sr": null, "total_efficiency_1e-9_per_cm_per_sr": null, "lines": [{"frequency_cm-1": 34, "symmetry": "Eg", "kinetic_energy_and_motion": "Pt 76%, Ge 22%"}, {"frequency_cm-1": 64, "symmetry": "B1g", "kinetic_energy_and_motion": "Pt 100%"}, {"frequency_cm-1": 64, "symmetry": "Eg", "kinetic_energy_and_motion": "Pt 81%, Ge 19%"}, {"frequency_cm-1": 99, "symmetry": "Eg", "kinetic_energy_and_motion": "Y 94%"}, {"frequency_cm-1": 103, "symmetry": "A1g", "kinetic_energy_and_motion": "Y 98%"}, {"frequency_cm-1": 110, "symmetry": "A1g", "kinetic_energy_and_motion": "Pt 88%"}, {"frequency_cm-1": 153, "symmetry": "B1g", "kinetic_energy_and_motion": "Ge 100%"}, {"frequency_cm-1": 197, "symmetry": "Eg", "kinetic_energy_and_motion": "Ge 77%, Pt 21%; stretches Pt–Ge"}, {"frequency_cm-1": 242, "symmetry": "Eg", "kinetic_energy_and_motion": "Ge 81%, Pt 18%; stretches Pt–Ge"}, {"frequency_cm-1": 254, "symmetry": "A1g", "kinetic_energy_and_motion": "Ge 89%; stretches Pt–Ge"}], "optical_modes_by_where_symmetry_allows_them": {"Raman": "3A1g + 2B1g + 5Eg", "infrared": "4A2u + 4Eu"}}, "structure": {"origin_choice": 2, "cell": {"a": 4.289, "c": 10.019}, "sites": [["Y", "2c", 0.25, 0.25, 0.2496], ["Pt", "2a", 0.75, 0.25, 0], ["Pt", "2c", 0.25, 0.25, 0.6258], ["Ge", "2b", 0.75, 0.25, 0.5], ["Ge", "2c", 0.25, 0.25, 0.8674]], "relaxed_in": "r²SCAN", "starting_structure": "a calculated one from the Open Quantum Materials Database"}, "ground_state": {"method": "r²SCAN", "program": "dft", "energy_above_hull_meV_per_atom": 16, "magnetic_order": "none"}, "notes_on_the_results": {"notes": ["In frozen waves, with the same functional and other k-points, the mode nearest to the one at 153 cm⁻¹ lies at 163, so that frequency is doubtful.", "In r²SCAN the crystal has no gap, so any laser would be in resonance.", "Its harmonic spectrum, by frozen waves, has a mode of 41i cm⁻¹ at q = (1/4, 1/4, 1/4), so the crystal may distort at 0 K, and all of this is for the undistorted structure.", "The remaining notes are on the crystal's structure and ground state.", "The crystal lies 16 meV per atom above another structure of this formula, one built by analogy with a form of LaPt₂Ge₂, in space group P2_1/c."]}, "run_times": {"this_property": ["r²SCAN DFPT Γ-point phonons with their ground state (10 atoms, 486 k-points): 9.4 min on 16 vCPUs (AMD EPYC)."]}}